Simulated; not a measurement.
{"material": "amorphous SiO₂/largely crystalline HfO₂ with an oxide layer of Ga, at 10.9×10¹⁴ cations/cm²", "family": "thinner and thicker dipole layers between amorphous silica and largely crystalline hafnia", "design": {"dopant": "Ga", "codopant": null, "share": 50, "cations": 12}, "added_cations_1e14_per_cm2": {"Ga": 10.88}, "method": "Learned potentials made this structure. NEP89 quenched the two films, and PET-MAD relaxed them, and then, with every mass set to 25 u, melted the middle of the stack at 5000 K, held it at 3200 K for 4.5 ps, cooled it to 1400 K in 9 ps and then to 100 K, and relaxed it. r²SCAN at 500 eV (PAW, Γ point, dipole correction) then relaxed it for up to 12 steps, towards 0.12 eV/Å. Atoms tagged 0 stayed where the potentials put them, and those tagged 2 moved as one body. The undoped stacks' and crystalline oxides' values were calculated beforehand in the DFT code, with the same PAW files. A threshold shift is the vacuum step of a blank, which is the same stack with a layer of HfO₂, less this stack's. The blank's layer has as many cations as this one. What HSE06 adds to the blank is taken from a blank with eight. No cell was tested for whether bonds still join the silica to the hafnia.", "check_against_measurements": "At this dose the method failed its check. With La, Al and Y, mean shifts from the blank were 0.37 V off, where predicting no shift gives 0.29, though the three came out in the measured order. From the stack with no layer, which wasn't the check's zero, they were 0.20 V off. The measured values were interpolated or scaled from other doses, and the other elements and quantities are unchecked at this one. No measured shift was compared for Ga.", "limits": "There is no silicon channel, gate metal or fixed charge, and the layer was put at the interface by hand. The potentials have no explicit long-range electrostatics. PET-MAD's energies favour large dipoles more than r²SCAN's do, so it probably exaggerates differences between layers. The slab's free faces can set its gap. The melt's height is fixed by an assumed volume for each oxide, which the added thickness mostly repeats.", "note": "This is one small glass. Its step scatters from glass to glass by 0.6 to 1.2 V, depending on the layer, so only the mean of many is a prediction. A state's shares are as the DFT code divides it among the atoms, and another division would give other shares.", "zero_of_the_shifts": "The blank only adds HfO₂ to HfO₂, which should shift nothing, yet its vacuum step lies 0.41 ± 0.05 V from that of the stack with no layer, for an unknown cause. So the zero of these shifts is unsure by about that much, and those from the blank were mostly more negative than the measured ones.", "threshold_shift_of_all_cells_V": {"mean": 0.132, "standard_error": 0.076, "cells": 128, "mean_from_the_stack_with_no_layer": 0.542}, "r2SCAN": {"vacuum_step_hafnia_less_silica_eV": -1.224, "slab_gap_eV": 3.438, "highest_filled_state_shares": {"O": 0.95, "Si": 0.0, "Hf": 0.05, "Ga": 0.0}, "lowest_empty_state_shares": {"O": 0.58, "Si": 0.03, "Hf": 0.05, "Ga": 0.35}, "threshold_shift_V": -0.57, "largest_force_left_eV_per_angstrom": 0.098, "dopants": {"Ga": {"effective_coordination_number": 4.19, "oxygen_bond_angstrom": 1.879, "share_of_its_oxygens_on_Si": 0.31, "share_of_its_oxygens_on_Hf": 0.56}}, "Si_O_Si_bridges": 43, "oxygens_on_one_Si": 10, "O_O_bonds": 0}, "structure_from_the_learned_potentials": {"cell_angstrom": [10.5, 10.5, 30.0], "elements": "O O O O O O O O O O Si O O Si O Si O Si Si Si O O Si O Si Si O O O O O O O O O Si Si Si Si O O O O Si Si Si Si O O O O O O Si O Si Si Si O Si Si O O O Si O O O O O O O O O Hf O O Hf O O O O Hf Hf O Hf Hf O O O O O O O Hf Hf Hf O O O Hf O O O O Hf O O O O O Hf Hf O O O O Hf O O O Hf Hf O O Hf Hf O O O Hf O Hf O O Hf Hf O Hf O Hf O O O O O Ga O O O Ga Ga O Ga O Ga O O Ga Ga Ga O O O O O O Ga Ga O Ga O O Ga", "tags": "111111010110011001101100110001111110100000001100101011010100010101000000212212122222111121121111122112211112221212222211212122112222211111212211111111111111111111111111111111", "positions_angstrom": [[1.485, 5.113, 10.679], [2.433, 6.991, 12.338], [9.423, 9.804, 11.096], [1.225, 0.417, 10.668], [9.75, 3.773, 10.283], [1.564, 0.905, 13.474], [4.453, 9.65, 6.983], [0.852, 8.976, 12.641], [8.537, 1.467, 6.534], [9.187, 6.136, 11.41], [2.748, 5.631, 11.561], [7.376, 3.233, 5.222], [0.946, 4.693, 7.223], [3.86, 3.109, 12.941], [5.672, 0.018, 10.76], [6.876, 3.673, 9.145], [5.668, 2.308, 6.746], [5.151, 9.263, 11.653], [1.812, 1.347, 11.936], [7.638, 4.477, 6.262], [7.406, 4.773, 10.181], [6.966, 2.117, 9.652], [7.037, 1.801, 6.007], [3.736, 7.984, 9.042], [9.221, 0.691, 15.092], [10.394, 10.277, 9.851], [4.227, 7.091, 6.635], [0.634, 2.072, 6.815], [2.06, 8.692, 7.117], [9.029, 7.946, 13.187], [5.199, 6.376, 14.591], [4.006, 5.813, 10.551], [5.956, 9.132, 13.043], [0.984, 2.736, 11.76], [7.678, 7.724, 19.812], [10.15, 5.696, 7.247], [8.958, 6.312, 12.997], [1.544, 3.213, 7.553], [5.978, 0.838, 9.394], [6.539, 0.26, 5.63], [0.088, 8.867, 8.949], [5.784, 6.479, 8.612], [7.687, 3.846, 7.76], [4.573, 2.698, 7.872], [2.409, 8.535, 12.843], [4.786, 6.994, 9.778], [0.469, 8.68, 7.367], [9.09, 5.178, 6.122], [5.558, 7.884, 10.869], [5.279, 3.87, 8.787], [3.523, 9.338, 11.918], [10.352, 9.984, 6.591], [3.054, 4.486, 12.652], [9.777, 9.327, 12.631], [9.738, 0.863, 8.722], [0.842, 3.639, 10.448], [5.798, 6.813, 7.005], [8.979, 5.174, 10.141], [4.536, 1.378, 8.828], [9.944, 0.983, 7.121], [3.575, 8.362, 7.453], [7.385, 6.064, 13.523], [6.461, 5.6, 6.176], [3.431, 2.694, 14.505], [6.073, 9.755, 6.846], [3.39, 1.915, 11.921], [9.519, 5.755, 8.74], [6.605, 8.215, 6.694], [3.15, 3.108, 7.212], [6.627, 10.364, 8.262], [1.504, 2.949, 9.14], [10.481, 7.232, 6.85], [4.672, 1.355, 22.961], [8.229, 5.444, 19.03], [1.17, 8.076, 24.351], [1.167, 9.33, 22.768], [5.966, 9.923, 18.605], [6.418, 5.491, 23.25], [8.546, 4.316, 16.201], [1.172, 6.604, 22.963], [6.418, 4.116, 24.721], [8.166, 9.332, 22.768], [9.919, 5.493, 23.251], [4.671, 2.824, 24.352], [3.336, 6.047, 17.179], [1.182, 4.252, 20.546], [6.002, 10.012, 16.602], [9.933, 5.398, 21.026], [8.169, 6.607, 22.961], [5.89, 1.67, 17.309], [3.353, 2.949, 17.377], [1.172, 4.078, 22.771], [1.623, 8.56, 16.933], [6.45, 10.405, 21.074], [2.895, 7.792, 18.285], [1.006, 9.358, 20.605], [2.73, 1.298, 18.545], [2.921, 1.677, 24.778], [2.919, 4.118, 24.729], [0.968, 0.62, 19.173], [8.089, 4.002, 20.5], [9.914, 1.678, 24.778], [2.921, 6.928, 24.779], [9.947, 8.99, 19.008], [4.487, 1.393, 19.76], [6.077, 6.354, 19.488], [1.139, 4.91, 18.662], [6.419, 9.368, 24.726], [8.17, 1.36, 22.952], [4.669, 6.606, 22.959], [1.475, 7.568, 19.674], [9.917, 0.242, 23.251], [4.37, 3.517, 20.687], [6.418, 6.925, 24.778], [9.919, 6.928, 24.777], [4.675, 9.331, 22.766], [4.666, 4.079, 22.77], [2.919, 0.242, 23.251], [9.892, 8.105, 21.216], [9.923, 2.979, 20.402], [1.168, 1.354, 22.968], [4.612, 9.716, 20.364], [4.671, 8.076, 24.35], [9.958, 0.15, 21.193], [2.92, 9.369, 24.72], [8.169, 2.826, 24.347], [6.527, 1.419, 19.26], [6.652, 5.429, 21.154], [8.169, 4.084, 22.765], [6.424, 1.675, 24.775], [8.168, 8.076, 24.352], [9.918, 4.119, 24.722], [6.422, 0.239, 23.25], [2.946, 5.038, 21.161], [2.068, 0.824, 16.461], [9.723, 6.919, 19.593], [8.303, 9.401, 20.634], [4.376, 8.495, 16.748], [1.169, 2.828, 24.355], [2.83, 10.228, 21.18], [2.92, 5.49, 23.255], [9.914, 9.369, 24.723], [2.463, 2.76, 20.033], [4.955, 4.686, 19.285], [3.218, 9.788, 18.746], [1.268, 3.834, 15.793], [2.875, 9.704, 15.831], [9.21, 10.494, 13.619], [4.48, 0.384, 15.668], [5.956, 3.642, 15.658], [10.058, 4.058, 15.142], [2.263, 4.483, 17.26], [9.853, 10.145, 16.119], [4.554, 2.328, 16.003], [5.427, 3.526, 12.927], [1.627, 1.97, 15.022], [9.553, 7.052, 17.374], [7.747, 2.945, 18.558], [4.882, 6.738, 16.334], [6.509, 7.762, 14.048], [7.37, 2.815, 16.677], [2.819, 8.66, 14.377], [6.44, 2.796, 20.796], [10.102, 2.119, 14.987], [6.375, 6.315, 17.39], [7.771, 1.165, 15.725], [6.921, 8.55, 15.639], [8.177, 5.85, 17.18], [6.02, 4.749, 14.124], [9.903, 5.338, 13.857], [10.295, 8.804, 17.185], [4.577, 7.727, 19.727], [8.338, 0.504, 19.286], [9.899, 1.336, 19.709]]}, "structure_after_r2SCAN": {"cell_angstrom": [10.5, 10.5, 30.0], "elements": "O O O O O O O O O O Si O O Si O Si O Si Si Si O O Si O Si Si O O O O O O O O O Si Si Si Si O O O O Si Si Si Si O O O O O O Si O Si Si Si O Si Si O O O Si O O O O O O O O O Hf O O Hf O O O O Hf Hf O Hf Hf O O O O O O O Hf Hf Hf O O O Hf O O O O Hf O O O O O Hf Hf O O O O Hf O O O Hf Hf O O Hf Hf O O O Hf O Hf O O Hf Hf O Hf O Hf O O O O O Ga O O O Ga Ga O Ga O Ga O O Ga Ga Ga O O O O O O Ga Ga O Ga O O Ga", "tags": "111111010110011001101100110001111110100000001100101011010100010101000000212212122222111121121111122112211112221212222211212122112222211111212211111111111111111111111111111111", "positions_angstrom": [[1.467, 5.092, 10.65], [2.467, 6.982, 12.201], [9.423, 9.804, 11.012], [1.267, 0.4, 10.566], [9.737, 3.745, 10.296], [1.763, 0.827, 13.326], [4.453, 9.65, 6.983], [0.903, 8.948, 12.495], [8.537, 1.467, 6.534], [9.293, 6.182, 11.3], [2.764, 5.603, 11.475], [7.376, 3.233, 5.222], [0.946, 4.693, 7.223], [3.979, 3.11, 12.71], [5.725, 0.001, 10.746], [6.876, 3.673, 9.145], [5.668, 2.308, 6.746], [5.194, 9.246, 11.614], [1.902, 1.328, 11.798], [7.638, 4.477, 6.262], [7.416, 4.77, 10.184], [6.966, 2.118, 9.65], [7.037, 1.801, 6.007], [3.736, 7.984, 9.042], [9.414, 0.732, 14.89], [10.412, 10.28, 9.804], [4.227, 7.091, 6.635], [0.634, 2.072, 6.815], [2.06, 8.692, 7.117], [9.083, 7.96, 13.092], [5.348, 6.357, 14.273], [4.01, 5.763, 10.458], [6.005, 9.135, 12.999], [1.006, 2.691, 11.739], [7.888, 7.687, 19.447], [10.15, 5.696, 7.247], [9.134, 6.323, 12.886], [1.544, 3.213, 7.553], [5.978, 0.838, 9.394], [6.539, 0.26, 5.63], [0.088, 8.867, 8.949], [5.784, 6.479, 8.612], [7.687, 3.846, 7.76], [4.573, 2.698, 7.872], [2.459, 8.519, 12.697], [4.784, 6.985, 9.763], [0.469, 8.68, 7.367], [9.09, 5.178, 6.122], [5.574, 7.838, 10.872], [5.279, 3.87, 8.787], [3.562, 9.348, 11.796], [10.352, 9.984, 6.591], [3.109, 4.471, 12.562], [9.842, 9.321, 12.51], [9.738, 0.863, 8.722], [0.832, 3.618, 10.446], [5.798, 6.813, 7.005], [8.989, 5.155, 10.117], [4.536, 1.378, 8.828], [9.944, 0.983, 7.121], [3.575, 8.362, 7.453], [7.583, 5.993, 13.381], [6.461, 5.6, 6.176], [3.632, 2.637, 14.26], [6.073, 9.755, 6.846], [3.448, 1.952, 11.678], [9.519, 5.755, 8.74], [6.605, 8.215, 6.694], [3.15, 3.108, 7.212], [6.627, 10.364, 8.262], [1.504, 2.949, 9.14], [10.481, 7.232, 6.85], [4.898, 1.328, 22.592], [8.459, 5.415, 18.668], [1.396, 8.049, 23.982], [1.393, 9.302, 22.399], [6.198, 9.887, 18.282], [6.645, 5.464, 22.882], [8.736, 4.305, 15.897], [1.398, 6.577, 22.594], [6.644, 4.089, 24.352], [8.392, 9.304, 22.399], [10.146, 5.466, 22.882], [4.898, 2.797, 23.984], [3.538, 6.022, 16.872], [1.411, 4.212, 20.204], [6.196, 9.954, 16.297], [10.155, 5.364, 20.672], [8.395, 6.58, 22.592], [6.079, 1.644, 17.01], [3.572, 2.929, 17.098], [1.399, 4.051, 22.402], [1.829, 8.549, 16.669], [6.68, 10.379, 20.719], [3.113, 7.76, 17.975], [1.22, 9.327, 20.259], [2.962, 1.258, 18.252], [3.148, 1.649, 24.41], [3.145, 4.09, 24.36], [1.195, 0.578, 18.845], [8.318, 3.976, 20.137], [10.141, 1.651, 24.409], [3.148, 6.901, 24.41], [10.154, 8.961, 18.683], [4.716, 1.365, 19.446], [6.296, 6.325, 19.128], [1.337, 4.9, 18.33], [6.645, 9.341, 24.357], [8.396, 1.332, 22.584], [4.896, 6.579, 22.59], [1.696, 7.536, 19.352], [10.143, 0.215, 22.883], [4.601, 3.481, 20.338], [6.644, 6.898, 24.409], [10.146, 6.9, 24.408], [4.902, 9.304, 22.397], [4.893, 4.052, 22.401], [3.145, 0.215, 22.882], [10.103, 8.069, 20.868], [10.148, 2.942, 20.036], [1.395, 1.327, 22.599], [4.846, 9.67, 20.03], [4.897, 8.049, 23.982], [10.172, 0.123, 20.832], [3.146, 9.342, 24.351], [8.396, 2.799, 23.978], [6.747, 1.39, 18.94], [6.882, 5.408, 20.785], [8.396, 4.056, 22.396], [6.65, 1.648, 24.407], [8.395, 8.049, 23.983], [10.144, 4.092, 24.353], [6.648, 0.212, 22.881], [3.175, 5.009, 20.796], [2.264, 0.816, 16.224], [9.955, 6.88, 19.244], [8.523, 9.358, 20.261], [4.612, 8.451, 16.434], [1.396, 2.8, 23.986], [3.052, 10.204, 20.81], [3.147, 5.462, 22.887], [10.141, 9.342, 24.354], [2.675, 2.725, 19.71], [5.192, 4.637, 18.932], [3.473, 9.752, 18.398], [1.498, 3.81, 15.519], [3.066, 9.716, 15.58], [9.324, 10.523, 13.445], [4.656, 0.349, 15.393], [6.138, 3.61, 15.341], [10.286, 4.055, 14.909], [2.496, 4.459, 16.968], [10.082, 10.213, 15.912], [4.761, 2.287, 15.736], [5.534, 3.548, 12.607], [1.822, 1.963, 14.813], [9.777, 7.036, 17.03], [7.959, 2.928, 18.237], [5.06, 6.691, 16.019], [6.722, 7.725, 13.843], [7.55, 2.826, 16.383], [2.905, 8.591, 14.212], [6.671, 2.768, 20.467], [10.299, 2.138, 14.747], [6.569, 6.255, 17.043], [7.959, 1.19, 15.467], [7.203, 8.49, 15.423], [8.38, 5.862, 16.833], [6.168, 4.722, 13.833], [10.163, 5.413, 13.701], [10.509, 8.79, 16.872], [4.799, 7.686, 19.398], [8.559, 0.485, 18.926], [10.123, 1.299, 19.346]]}, "run_times": ["melt and quench of 2 cells with the learned potential PET-MAD, 64 runs (174 atoms): 2,351 to 6,699 s each on 4 vCPUs (AMD EPYC, Intel Xeon).", "r²SCAN relaxation, 128 runs (174 atoms): 99 to 1,350 s each on 16 vCPUs (AMD EPYC, Intel Xeon).", "HSE06 single point, 4 runs (174 atoms): 418 to 975 s each on 16 vCPUs (AMD EPYC, Intel Xeon)."]}